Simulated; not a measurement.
{"formula": "CaMgIn6", "space_group": "P-6m2", "property": "plasma frequency and Fermi velocity", "method": {"name": "r²SCAN", "program": "The DFT code and BoltzTraP2 26.3.1", "known_error": "In our tests on 28 metals, its plasma frequencies missed the measured ones by 13% in the median and were mostly too high, most of all in the magnets Fe and FeSn, at 1.7 and 2.6 times the measured."}, "notes": ["BoltzTraP2 interpolated the bands from 1440 irreducible k-points. The sums over the Fermi surface are at 300 K, without spin–orbit coupling. The plasma frequency is Drude's, unscreened. All electrons are taken to have one mean free path λ, which isn't calculated. Correlations that make electrons heavier are left out."], "caution": "The crystal's structure or ground state is in some doubt; see the notes after the results.", "values": {"plasma_frequency_eV": 6.88, "rms_fermi_velocity_1e5_m_per_s": 10.0, "resistivity_times_mean_free_path_1e-16_ohm_m2": 10.9, "lowest_plasma_frequency_eV": 6.81, "highest_plasma_frequency_eV": 7.02, "resistivity_times_mean_free_path_along_best_axis_1e-16_ohm_m2": 10.4, "resistivity_times_mean_free_path_along_worst_axis_1e-16_ohm_m2": 11.2}, "structure": {"cell": {"a": 6.561, "c": 5.413}, "sites": [["Ca", "1a", 0, 0, 0], ["Mg", "1d", "1/3", "2/3", 0.5], ["In", "3j", 0.499, 0.501, 0], ["In", "3k", 0.8278, 0.1722, 0.5]], "relaxed_in": "r²SCAN", "starting_structure": "a calculated one from the Alexandria database"}, "ground_state": {"method": "r²SCAN", "program": "dft", "energy_above_hull_meV_per_atom": 62, "magnetic_order": "none"}, "notes_on_the_results": {"notes": ["The plasma frequency is 6.81 eV in the ab plane and 7.02 along c, with a root mean square of 6.88. On their own k-mesh, these sums have 0.45 states per eV and atom at the Fermi level.", "The resistivity times λ is 11.2 × 10⁻¹⁶ Ω m² in the ab plane and 10.4 along c, with a harmonic mean of 10.9.", "The remaining notes are on the crystal's structure and ground state.", "Another structure of this formula, one from Alexandria in space group P4/mmm, lies 28 meV per atom below the crystal."]}, "run_times": {"this_property": ["r²SCAN single point with band energies, 2 runs (8 atoms, 288 k-points): 36 s (bands at 98 k-points) and 38 s (bands at 40 k-points) on 4 vCPUs (Intel Xeon).", "r²SCAN single point with band energies, 7 runs (8 atoms, 288 k-points): from 7 s (bands at 216 k-points) to 50 s (bands at 320 k-points) on 16 vCPUs, summing to 3.4 min.", "BoltzTraP2, band interpolation and Boltzmann transport, 5 runs (8 atoms, 5 bands): from 14 s (216 irreducible k-points) to 24 s (1,440 irreducible k-points) on 4 vCPUs (AMD EPYC), summing to 84 s.", "Together these used 64 vCPU-minutes."]}}